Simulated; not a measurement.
{"material": "amorphous Hf₄₅Sr₂₂Ta₂₂Ti₁₁ oxide", "family": "amorphous high-κ oxides", "design": {"base": "Hf", "second": "Ti", "second_percent": 11, "third": "Ta", "third_percent": 22, "fourth": "Sr", "fourth_percent": 22, "nitrogen": 0}, "nominal_atomic_percent": {"Hf": 15.57, "O": 65.4, "Sr": 7.61, "Ta": 7.61, "Ti": 3.81}, "method": "One cell of this glass, which learned potentials quenched from the melt and DFT then relaxed. One cell's values scatter about the glass's. Springs kept the hot anions from pairing. So fast a quench leaves more disorder than a real glass has, and the composition may really crystallise or unmix. VASP then calculated the cells in r²SCAN+rVV10 at one k-point, without spin. A cell counts as relaxed if no force is over 0.15 eV/Å. A learned potential proposes how the ions follow a strain or a field, and directions in which it slides are pinned. That can leave one cell's modulus a fifth too high. The moduli are Voigt's averages, an upper bound. Neighbours are counted within 1.32 times the cation's usual distance to its three nearest anions, and their means are over the cations. The mean bond length averages each kind of bond's median. The formation energy is from the elements' crystals and molecules, whose runs had their own cutoff and k-meshes, with no correction. The electrons' responses are plain r²SCAN's. The spectrum is of independent electrons on a finer mesh, with the empty bands raised by HSE06's shift. Tauc's line is fitted where α is 30,000 to 200,000 per cm, and no gap is given where it ends well below the cells' lowest transitions. The index is at 633 nm, from ε∞ in a finite field, with that spectrum's dispersion.", "check_against_measurements": {"summary": "Against measurements on dense films and bulk glasses of oxides and oxynitrides, this method's mean error, and its root-mean-square error in a change, were: density 1% low and 5% (45 cases); Young's modulus 18% low and 21% (29 cases); index 1% high and 3% (34 cases); dielectric constant κ 3% low and 37% (76 cases); Tauc gap 13% low and 23% (31 cases, and 1 with no value). Over amorphous materials of all sorts, they were 1% high and 2% for 50 bond lengths, and 1% high and 13% for 53 coordination numbers. No formation energy or thermal conductivity was compared.", "properties": {"density": {"bar": "met", "least_change_taken_as_resolved": "12%"}, "Young's modulus": {"bar": "missed, with an error in a change of 21% (23% among films), against a bar of 11% and 64% for predicting no change", "least_change_taken_as_resolved": "26%"}, "refractive index": {"bar": "missed, with an error in a change of 4.1% among films, against a bar of 3.5% and 19% for predicting no change", "least_change_taken_as_resolved": "7%"}, "dielectric constant κ": {"bar": "missed, with an error in a change of 37% (45% among films), against a bar of 15% and 90% for predicting no change", "least_change_taken_as_resolved": "57%"}, "Tauc gap": {"bar": "missed, with an error in a change of 23%, against a bar of 9% and 39% for predicting no change", "least_change_taken_as_resolved": "26%"}, "mean bond length": {"bar": "missed, with an error in a change of 2.7% among films, against a bar of 2% and 22% for predicting no change", "least_change_taken_as_resolved": "4%"}, "mean coordination number": {"bar": "missed, with an error in a change of 13% (15% among films), against a bar of 10% and 69% for predicting no change", "least_change_taken_as_resolved": "17%"}}}, "atoms_in_the_cell": {"Hf": 16, "O": 68, "Sr": 8, "Ta": 8, "Ti": 4}, "density_g_per_cm3": 7.421, "youngs_modulus_gpa": 109.014, "mean_coordination": 6.444, "mean_bond_length_angstrom": 2.192, "formation_energy_ev_per_atom": -3.47, "static_dielectric_constant": 19.479, "refractive_index": 2.043, "tauc_gap_ev": 4.839, "bulk_modulus_gpa": 100.908, "shear_modulus_gpa": 41.295, "electronic_dielectric_constant": 4.033, "hse06_gap_between_levels_at_gamma_ev": 4.603, "failures": [], "structure_from_the_learned_potential": {"cubic_cell_side_angstrom": 11.247, "positions_angstrom": {"Hf": [[4.184, 6.614, 10.915], [3.303, 2.018, 3.208], [9.186, 5.182, 5.547], [5.405, 9.334, 7.717], [6.158, 7.525, 4.87], [7.343, 5.218, 11.164], [4.668, 2.482, 0.555], [5.923, 1.351, 8.88], [6.849, 4.182, 3.075], [0.048, 6.332, 3.52], [8.531, 7.249, 2.056], [2.41, 7.981, 8.806], [7.853, 7.049, 7.691], [7.774, 3.974, 8.214], [1.669, 4.029, 5.857], [3.726, 4.032, 9.152]], "O": [[6.974, 5.77, 1.899], [9.462, 5.656, 7.792], [8.133, 7.172, 5.612], [4.992, 4.484, 10.938], [0.044, 4.407, 4.621], [7.981, 0.486, 1.357], [3.643, 6.074, 9.043], [0.469, 4.94, 1.839], [10.868, 10.782, 6.657], [3.557, 8.977, 7.386], [5.856, 9.55, 5.628], [4.048, 1.943, 9.8], [1.916, 9.505, 2.5], [3.341, 5.9, 1.369], [7.22, 5.745, 9.182], [3.186, 5.641, 5.866], [2.844, 3.17, 1.482], [5.706, 3.489, 8.456], [5.146, 0.304, 7.213], [2.573, 7.843, 10.862], [1.502, 9.809, 9.027], [10.188, 10.09, 9.436], [10.668, 7.62, 1.835], [1.053, 8.171, 7.073], [10.711, 6.533, 5.59], [10.996, 10.866, 3.733], [7.308, 5.012, 6.57], [4.253, 0.89, 4.567], [5.942, 7.459, 6.977], [1.996, 6.416, 3.677], [3.224, 3.752, 4.282], [4.302, 7.554, 4.209], [8.013, 3.498, 1.413], [0.949, 2.187, 6.377], [0.04, 10.339, 0.654], [6.437, 1.89, 10.864], [0.091, 8.345, 4.102], [3.058, 3.332, 7.441], [7.308, 8.623, 8.857], [8.895, 6.322, 0.264], [5.732, 9.857, 0.923], [4.668, 8.545, 9.722], [8.034, 8.88, 0.463], [1.39, 1.707, 3.664], [6.493, 2.154, 5.156], [2.034, 11.009, 5.672], [9.332, 3.362, 6.851], [5.733, 5.435, 4.278], [7.826, 0.143, 5.878], [3.918, 0.926, 1.532], [8.509, 3.667, 10.153], [6.509, 10.982, 3.501], [8.368, 3.592, 4.373], [6.02, 10.659, 9.486], [0.64, 6.896, 9.155], [6.964, 8.254, 3.115], [10.249, 1.811, 0.639], [9.065, 9.431, 2.694], [9.191, 5.939, 3.457], [5.387, 3.015, 2.424], [9.91, 1.536, 4.888], [7.511, 1.944, 7.738], [9.776, 8.213, 7.661], [6.136, 7.105, 11.159], [2.051, 4.26, 10.398], [8.933, 0.992, 9.933], [0.815, 5.008, 7.341], [0.659, 1.305, 9.588]], "Sr": [[9.314, 9.404, 5.236], [2.499, 0.756, 7.875], [3.106, 10.081, 0.546], [5.085, 3.928, 6.121], [11.172, 3.726, 9.169], [2.394, 8.729, 5.034], [10.476, 7.998, 10.695], [10.5, 2.947, 2.838]], "Ta": [[6.43, 8.963, 10.564], [5.883, 0.245, 5.245], [0.576, 0.728, 5.165], [8.367, 2.005, 5.804], [10.681, 0.336, 10.522], [7.335, 10.092, 2.083], [8.342, 1.995, 0.207], [0.09, 9.466, 2.523]], "Ti": [[11.144, 6.653, 7.423], [2.039, 4.708, 0.977], [3.612, 5.827, 4.154], [11.163, 9.552, 7.92]]}}, "structure_relaxed_by_dft": {"cubic_cell_side_angstrom": 11.203, "positions_angstrom": {"Hf": [[4.164, 6.552, 10.892], [3.296, 2.031, 3.189], [9.157, 5.172, 5.514], [5.385, 9.307, 7.687], [6.137, 7.497, 4.848], [7.328, 5.201, 11.126], [4.644, 2.448, 0.545], [5.906, 1.344, 8.854], [6.816, 4.166, 3.059], [0.047, 6.321, 3.506], [8.505, 7.238, 2.041], [2.424, 7.925, 8.78], [7.822, 7.029, 7.66], [7.745, 3.967, 8.188], [1.681, 3.974, 5.778], [3.709, 4.002, 9.104]], "O": [[6.945, 5.761, 1.889], [9.434, 5.635, 7.746], [8.105, 7.149, 5.586], [4.983, 4.447, 10.886], [0.036, 4.399, 4.593], [7.98, 0.503, 1.38], [3.645, 6.034, 8.998], [0.443, 4.913, 1.834], [10.787, 10.749, 6.657], [3.525, 8.983, 7.367], [5.826, 9.514, 5.605], [4.034, 1.922, 9.758], [1.933, 9.499, 2.522], [3.334, 5.783, 1.378], [7.197, 5.733, 9.145], [3.148, 5.658, 5.788], [2.769, 3.098, 1.44], [5.689, 3.467, 8.419], [5.142, 0.309, 7.185], [2.53, 7.753, 10.847], [1.485, 9.739, 9.06], [10.13, 10.004, 9.431], [10.635, 7.601, 1.858], [1.055, 8.149, 7.064], [10.681, 6.521, 5.561], [10.985, 10.899, 3.725], [7.28, 5.001, 6.543], [4.19, 0.902, 4.58], [5.905, 7.427, 6.945], [1.986, 6.456, 3.598], [3.243, 3.781, 4.23], [4.299, 7.552, 4.135], [7.98, 3.487, 1.42], [0.887, 2.197, 6.489], [0.065, 10.282, 0.664], [6.422, 1.855, 10.831], [0.082, 8.345, 4.121], [3.068, 3.315, 7.368], [7.26, 8.62, 8.798], [8.88, 6.311, 0.255], [5.709, 9.84, 0.905], [4.615, 8.468, 9.698], [7.998, 8.838, 0.466], [1.397, 1.82, 3.797], [6.443, 2.173, 5.127], [2.009, 10.969, 5.706], [9.304, 3.359, 6.843], [5.741, 5.446, 4.258], [7.78, 0.148, 5.829], [3.899, 0.904, 1.541], [8.473, 3.641, 10.114], [6.427, 10.961, 3.466], [8.339, 3.58, 4.352], [5.923, 10.601, 9.447], [0.668, 6.826, 9.105], [6.943, 8.244, 3.105], [10.248, 1.795, 0.624], [9.048, 9.416, 2.688], [9.148, 5.928, 3.454], [5.321, 3.028, 2.416], [9.872, 1.558, 4.894], [7.497, 1.926, 7.707], [9.726, 8.179, 7.623], [6.113, 7.063, 11.116], [2.025, 4.217, 10.313], [8.919, 0.974, 9.876], [0.84, 4.99, 7.242], [0.703, 1.246, 9.532]], "Sr": [[9.255, 9.375, 5.222], [2.541, 0.679, 7.885], [3.062, 10.045, 0.517], [5.067, 3.976, 6.097], [11.163, 3.55, 8.918], [2.399, 8.706, 5.023], [10.559, 7.926, 10.695], [10.453, 2.92, 2.834]], "Ta": [[6.398, 8.916, 10.519], [5.834, 0.255, 5.222], [0.551, 0.756, 5.226], [8.31, 2.014, 5.79], [10.664, 0.303, 10.48], [7.296, 10.064, 2.076], [8.34, 1.992, 0.198], [0.098, 9.461, 2.549]], "Ti": [[11.113, 6.606, 7.388], [1.987, 4.648, 0.939], [3.592, 5.837, 4.067], [11.105, 9.498, 7.906]]}}, "run_times": ["melt and quench on the learned potential PET-MAD-S 1.6 (with VASP's single points, to correct its pressure), 6 runs (101 to 104 atoms): 8,301 to 12,573 s each on 4 vCPUs (AMD EPYC).", "r²SCAN+rVV10 relaxation in VASP, 6 runs (101 to 104 atoms): 676 to 2,607 s each on 16 vCPUs (AMD EPYC).", "r²SCAN response to a field in VASP, 4 runs (102 to 104 atoms): 1,795 to 2,273 s each on 16 vCPUs (AMD EPYC, Intel Xeon).", "r²SCAN+rVV10 force constants in VASP, 4 runs (102 to 104 atoms): 958 to 1,618 s each on 16 vCPUs (AMD EPYC).", "r²SCAN+rVV10 elastic constants in VASP, 6 runs (101 to 104 atoms): 1,257 to 3,030 s each on 16 vCPUs (AMD EPYC, Intel Xeon).", "HSE06 levels in VASP, 4 runs (102 to 104 atoms): 266 to 382 s each on 16 vCPUs (AMD EPYC).", "r²SCAN optical spectrum in VASP, 4 runs (102 to 104 atoms): 720 to 1,767 s each on 16 vCPUs (AMD EPYC, Intel Xeon)."]}